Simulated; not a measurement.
{"formula": "Ba2Ag3Zn4Ga", "space_group": "P-4m2", "property": "plasma frequency and Fermi velocity", "method": {"name": "r²SCAN", "program": "The DFT code and BoltzTraP2 26.3.1", "known_error": "In our tests on 28 metals, its plasma frequencies missed the measured ones by 13% in the median and were mostly too high, most of all in the magnets Fe and FeSn, at 1.7 and 2.6 times the measured."}, "notes": ["BoltzTraP2 interpolated the bands from 594 irreducible k-points. The sums over the Fermi surface are at 300 K, without spin–orbit coupling. The plasma frequency is Drude's, unscreened. All electrons are taken to have one mean free path λ, which isn't calculated. Correlations that make electrons heavier are left out."], "values": {"plasma_frequency_eV": 3.81, "rms_fermi_velocity_1e5_m_per_s": 5.13, "resistivity_times_mean_free_path_1e-16_ohm_m2": 19.5, "lowest_plasma_frequency_eV": 2.88, "highest_plasma_frequency_eV": 4.19, "resistivity_times_mean_free_path_along_best_axis_1e-16_ohm_m2": 15.9, "resistivity_times_mean_free_path_along_worst_axis_1e-16_ohm_m2": 35.4}, "structure": {"cell": {"a": 4.638, "c": 10.698}, "sites": [["Ba", "2g", 0, 0.5, 0.247], ["Ag", "1a", 0, 0, 0], ["Ag", "2g", 0, 0.5, 0.6245], ["Zn", "1c", 0.5, 0.5, 0.5], ["Zn", "1d", 0, 0, 0.5], ["Zn", "2g", 0, 0.5, 0.8795], ["Ga", "1b", 0.5, 0.5, 0]], "relaxed_in": "r²SCAN", "starting_structure": "a calculated one from the Alexandria database"}, "ground_state": {"method": "r²SCAN", "program": "dft", "energy_above_hull_meV_per_atom": 63, "magnetic_order": "none"}, "notes_on_the_results": {"notes": ["The plasma frequency is 4.19 eV in the ab plane and 2.88 along c, with a root mean square of 3.81. On their own k-mesh, these sums have 0.48 states per eV and atom at the Fermi level.", "The resistivity times λ is 15.9 × 10⁻¹⁶ Ω m² in the ab plane and 35.4 along c, with a harmonic mean of 19.5."]}, "run_times": {"this_property": ["r²SCAN single point with band energies (10 atoms, 196 k-points, bands at 40 k-points): 28 s on 4 vCPUs (AMD EPYC).", "r²SCAN single point with band energies, 6 runs (10 atoms, 196 k-points): from 15 s (bands at 98 k-points) to 44 s (bands at 320 k-points) on 16 vCPUs (AMD EPYC), summing to 3.0 min.", "BoltzTraP2, band interpolation and Boltzmann transport, 4 runs (10 atoms, 8 bands): from 4 s (40 irreducible k-points) to 6 s (594 irreducible k-points) on 4 vCPUs (AMD EPYC), summing to 20 s.", "Together these used 51 vCPU-minutes."]}}